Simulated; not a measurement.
{"formula": "Bi2MgTiO6", "space_group": "P1", "property": "spin–orbit splittings at the band edges", "method": {"name": "r²SCAN with spin–orbit coupling", "program": "dft", "known_error": "In our tests on 11 semiconductors with no atom heavier than tellurium, r²SCAN's split-off energies were typically 5% under the measured ones (in Carrier and Wei, arXiv:cond-mat/0403409), while its gaps are usually too narrow, and its spin splittings have had only one test against measurement (Sakano et al., arXiv:1205.3005)."}, "notes": ["The bands, and so the gap, were made self-consistent with spin–orbit coupling, with no atom moved.", "Coordinates of k are in the reciprocal axes of the conventional cell.", "The remaining notes are on the crystal's structure and ground state.", "With spin–orbit coupling a gap in r²SCAN is usually too narrow, so it needn't be nearer the real one than the gap without."], "values": {"r²SCAN_gap_without_the_coupling_eV": 2.72, "r²SCAN_gap_with_the_coupling_eV": 2.44, "valence_top_at": "near k = (−0.48, 0.48, 0.02)", "conduction_bottom_at": "near k = (0.02, 0.02, 0.5)", "valence_spin_splitting_meV": 20, "valence_spin_splitting_coefficient_α_eV_Å": 0.23, "conduction_spin_splitting_meV": 36, "conduction_spin_splitting_coefficient_α_eV_Å": 0.56}, "structure": {"cell": {"a": 5.42, "b": 5.426, "c": 5.935, "alpha": 62.75, "beta": 64.53, "gamma": 88.65}, "sites": [["Bi", "1a", 0, 0, 0], ["Bi", "1a", 0.4697, 0.5579, -0.0047], ["Mg", "1a", 0.3232, 0.8434, 0.4232], ["Ti", "1a", 0.8179, 0.3208, 0.409], ["O", "1a", 0.1292, 0.644, 0.3057], ["O", "1a", 0.144, 0.1694, 0.2811], ["O", "1a", 0.1557, 0.6868, 0.8373], ["O", "1a", 0.6428, 0.646, 0.3012], ["O", "1a", 0.6451, 0.1497, 0.2929], ["O", "1a", 0.6525, 0.1139, 0.7907]], "relaxed_in": "r²SCAN", "starting_structure": "a calculated one from the Alexandria database"}, "ground_state": {"method": "r²SCAN", "program": "dft", "energy_above_hull_meV_per_atom": 25, "magnetic_order": "none"}, "notes_on_the_results": {"notes": ["Without the coupling, neither edge is a threefold level that lies clear of the other bands, so no split-off energy is given.", "Spins at the valence edge: the band's two branches lie 20 meV apart. The edge lies 0.045 Å⁻¹ from the zone-boundary point k = (0.5, −0.5, 0), where time reversal makes them meet, and 3.3 meV higher than the band there. Near that point they part by 2αk, with a linear coefficient α of 0.23 eV Å roughly along [1 −2 1], 0.15 along [1 3 3], and next to nothing at right angles to both. The spins circle round the point at right angles to k, in Rashba's pattern. Their component along any one axis makes up at most 72% of their squared length, with each direction of k weighted by its splitting squared. Rashba's pattern makes up 87% of the spins' squared length, with the same weights.", "Spins at the conduction edge: the band's two branches lie 36 meV apart. The edge lies 0.032 Å⁻¹ from the zone-boundary point k = (0, 0, 0.5), where time reversal makes them meet, and 8.8 meV lower than the band there. Near that point they part by 2αk, with a linear coefficient α of 0.56 eV Å roughly along [3 3 −2], 0.28 roughly along [3 −2 −1], and next to nothing at right angles to both. The spins circle round the point at right angles to k, in Rashba's pattern. Their component along any one axis makes up at most 80% of their squared length, with each direction of k weighted by its splitting squared. Rashba's pattern makes up 86% of the spins' squared length, with the same weights.", "The remaining notes are on the crystal's structure and ground state.", "Another structure of this formula, one from the Materials Project in space group R3, lies 11 meV per atom below the crystal.", "Without spin–orbit coupling, a wide gap in r²SCAN of an oxide of Bi is typically within about 10% of the measured edge of absorption."]}, "run_times": {"this_property": ["r²SCAN+SOC single point with band energies (10 atoms, 72 k-points, with a search for the band edges over many further k-points): 25 s on 16 vCPUs (AMD EPYC)."]}}